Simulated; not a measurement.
{"formula": "LaBiAl2O6", "space_group": "Imm2", "property": "spin–orbit splittings at the band edges", "method": {"name": "r²SCAN with spin–orbit coupling", "program": "dft", "known_error": "In our tests on 11 semiconductors with no atom heavier than tellurium, r²SCAN's split-off energies were typically 5% under the measured ones (in Carrier and Wei, arXiv:cond-mat/0403409), while its gaps are usually too narrow, and its spin splittings have had only one test against measurement (Sakano et al., arXiv:1205.3005)."}, "notes": ["The bands, and so the gap, were made self-consistent with spin–orbit coupling, with no atom moved.", "Coordinates of k are in the reciprocal axes of the conventional cell.", "The remaining notes are on the crystal's structure and ground state.", "With spin–orbit coupling a gap in r²SCAN is usually too narrow, so it needn't be nearer the real one than the gap without."], "structure": {"cell": {"a": 5.377, "b": 7.542, "c": 5.423}, "sites": [["La", "2a", 0, 0, 0], ["Bi", "2b", 0, 0.5, 0.0525], ["Al", "4d", 0, 0.2464, 0.4907], ["O", "2a", 0, 0, 0.4446], ["O", "2b", 0, 0.5, 0.4931], ["O", "8e", 0.2455, 0.273, 0.2273]], "relaxed_in": "r²SCAN", "starting_structure": "a calculated one, made by putting other elements into a structure from the Materials Project or the Crystallography Open Database and relaxing it with the learned potential PET-OMat"}, "values": {"r²SCAN_gap_without_the_coupling_eV": 3.91, "r²SCAN_gap_with_the_coupling_eV": 3.43, "valence_top_at": "near k = (0.33, 0, 0.33)", "conduction_bottom_at": "near k = (0.48, 0, 0.52)", "valence_spin_splitting_meV": 13, "conduction_spin_splitting_meV": 24, "conduction_spin_splitting_coefficient_α_eV_Å": 0.36}, "ground_state": {"method": "r²SCAN", "program": "dft", "energy_above_hull_meV_per_atom": 34, "magnetic_order": "none"}, "notes_on_the_results": {"notes": ["Without the coupling, neither edge is a threefold level that lies clear of the other bands, so no split-off energy is given.", "Spins at the valence edge: the band's two branches lie 13 meV apart, with their spins along [0 1 0]. The edge is a valley away from the k-points at which time reversal makes them meet, so it has no linear coefficient.", "Spins at the conduction edge: the band's two branches lie 24 meV apart. The edge lies 0.034 Å⁻¹ from the zone-boundary point k = (0.5, 0, 0.5), where time reversal makes them meet, and 4.9 meV lower than the band there. Near that point they part by 2αk, with a linear coefficient α of 0.36 eV Å along [2 0 3], 0.06 along [0 1 0], and next to nothing at right angles to both. The spins keep mostly to one axis, along [0 1 0]. Their component along it makes up 98% of their squared length, with each direction of k weighted by its splitting squared. Rashba's pattern makes up 52% of the spins' squared length, with the same weights.", "The remaining notes are on the crystal's structure and ground state.", "The crystal's relaxation began in space group Cm with 10 atoms in the primitive cell, and ended within 0.03 Å of the higher symmetry of space group Imm2.", "Without spin–orbit coupling, a wide gap in r²SCAN of an oxide of Bi is typically within about 10% of the measured edge of absorption."]}, "run_times": {"this_property": ["r²SCAN+SOC single point with band energies (10 atoms, 75 k-points, with a search for the band edges over many further k-points): 22 s on 16 vCPUs (AMD EPYC)."]}}